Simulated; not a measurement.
{"material": "Pnma Ir₂Si(001) on P-3m1 TiTe₂(0001)", "family": "joints between two conductors", "design": {"substrate": "TiTe2", "film": "Ir2Si", "fit": 1}, "method": "One abrupt interface between two stoichiometric slabs in vacuum, at 0 K, with the film strained to the substrate. Indices are on the axes of each space group's standard setting. Each crystal was relaxed beforehand in r²SCAN+rVV10 in VASP. The learned potential PET-MAD ranked its faces and endings, and with D3 chose the arrangement, and but for magnetic metals and some other magnets set the film's thinning and inner displacements and each slab's far face, which DFT holds as they are. r²SCAN+rVV10 in our DFT code (PAW, 480 eV, dipole correction) relaxed up to 6 Å on each side of the interface, and the same atoms of each slab alone, for up to three pairs of endings. The values are those of the pair with the highest work of separation less the cost of its two cuts, which is the potential's less what the bare slabs gain in DFT.", "check_against_measurements": {"summary": "The works were compared with published values for 30 pairs. The 6 pairs of solid elements, whose values rest on estimated surface energies, were 0.27 J/m² off (root mean square), but the 24 of a metal on a carbide, nitride or boride, mostly measured as liquid drops and then raised by 28% (the median by which the solid metals' calculated surface energies exceed their liquids' measured surface tensions), were 1.3 J/m² too high on average, and their differences hardly beat predicting none (1.15 against 1.26 J/m²). The work functions of 41 faces, nearly all of elements, were 0.31 eV off, and 0.11 eV too low on average. Works between other compounds, and the distance, are unchecked. About a fifth of the library was added after this comparison: most of its magnets, ordered alloys and semimetals, every crystal of over 24 atoms, and those with Pr, Nd or a noble gas.", "properties": {"work of separation": {"bar": "missed, with an error in a change of 1.18 J/m², against a bar of 0.45 and 1.44 for predicting no change", "least_change_taken_as_resolved": "1.45 J/m²"}, "contact potential": {"bar": "missed, with an error in a change of 0.41 eV, against a bar of 0.30 and 0.82 for predicting no change", "least_change_taken_as_resolved": "0.45 eV"}}}, "warnings": ["Nothing tests how far the two crystals would react in time, or whether this interface could be grown. Other faces, endings or oxygen contents can give very different values."], "substrate": {"formula": "TiTe2", "space_group": "P-3m1", "lattice_lengths_A": [3.782, 3.782, 6.66], "face": "(0001)", "cells_in_the_ending": 1, "outer_planes_before_relaxing": "Te, Ti at 1.7 Å", "on_the_relaxed_bare_face": "each element's outermost atom lies at a depth of 0.0 Å for Te and 1.7 Å for Ti", "bare_work_function_eV": 5.01}, "film": {"formula": "Ir2Si", "space_group": "Pnma", "lattice_lengths_A": [5.265, 3.976, 7.646], "face": "(001)", "cells_in_the_ending": 1, "outer_planes_before_relaxing": "IrSi, Ir at 1.0 Å, Ir at 1.7 Å, IrSi at 2.6 Å", "on_the_relaxed_bare_face": "each element's outermost atom lies at a depth of 0.0 Å for Ir and 0.1 Å for Si", "note": "The lattice lengths are the unstrained crystal's, and the bare levels the strained film's.", "bare_work_function_eV": 5.22}, "fit": "4 cells of Ir₂Si(001) on 7 of TiTe₂(0001), with [1-10] along [1-100], in 86.7 Å² and 138 atoms; the film is strained by +4.6% and −1.0% in the plane and −1.9% along its normal", "values": {"work_of_separation_J_per_m2": 1.12, "shortest_distance_across_A": 2.6, "contact_potential_eV": 0.21}, "standard_errors": {}, "definitions": {"work_of_separation_J_per_m2": "The energy to part the interface into two relaxed slabs, with the film still strained.", "shortest_distance_across_A": "The shortest distance between an atom of the substrate and one of the film.", "contact_potential_eV": "The film's work function less the substrate's, on the bare faces that join."}, "search": ["the learned potential PET-MAD, with D3's dispersion, relaxed 32 placings, and has a work of separation of 1.27 J/m² for this one", "TiTe₂ ends, before relaxing and in one cell of its face, in Te, Ti at 1.7 Å", "Ir₂Si ends, before relaxing and in one cell of its face, in IrSi, Ir at 1.0 Å, Ir at 1.7 Å, IrSi at 2.6 Å"], "other_endings": [], "bonding": "shortest distance across 2.60 Å (Ir–Te, the film's atom first); contacts within 1.17 times their covalent radii and 0.7 Å of both atoms' shortest: Ir–Te 10.4 per nm² at 2.60–3.09 Å, Si–Te 1.2 per nm² at 2.76 Å", "structure": {"cell_A": [[0.0, 6.551, 0.0], [-13.238, -3.276, 0.0], [0.0, 0.0, 40.32]], "symbols": "Te Ti Te Te Ti Te Te Ti Te Te Ti Te Te Ti Te Te Ti Te Te Ti Te Te Ti Te Te Ti Te Te Ti Te Te Ti Te Te Ti Te Te Ti Te Te Ti Te Ir Si Ir Ir Si Ir Ir Si Ir Ir Si Ir Ir Si Ir Ir Si Ir Ir Si Ir Ir Si Ir Ir Si Ir Ir Si Ir Ir Si Ir Ir Si Ir Ir Si Ir Ir Si Ir Ir Si Ir Ir Si Ir Ir Si Ir Ir Si Ir Ir Si Ir Ir Si Ir Ir Si Ir Ir Si Ir Ir Si Ir Ir Si Ir Ir Si Ir Ir Si Ir Ir Si Ir Ir Si Ir Ir Si Ir Ir Si Ir Ir Si Ir Ir Si Ir", "substrate_atoms": 42, "positions_from_the_learned_potential_A": [[-9.46, 1.09, 7.3], [-11.36, -0.01, 9.01], [-11.35, 2.18, 10.72], [-9.4, 1.08, 13.98], [-11.35, 0.05, 15.59], [-11.52, 2.19, 17.44], [-5.68, 1.09, 7.3], [-7.58, -0.01, 9.01], [-7.57, 2.18, 10.72], [-5.77, 1.09, 13.92], [-7.55, -0.03, 15.74], [-7.52, 2.23, 17.33], [-7.57, 4.36, 7.3], [-9.47, 3.26, 9.01], [-9.46, -1.09, 10.72], [-7.63, 4.39, 14.0], [-9.48, 3.21, 15.69], [-9.61, -1.11, 17.49], [-1.9, 1.09, 7.3], [-3.79, -0.01, 9.01], [-3.79, 2.18, 10.72], [-1.89, 1.05, 13.77], [-3.79, -0.01, 15.47], [-3.73, 2.21, 17.08], [-3.79, 4.36, 7.3], [-5.68, 3.26, 9.01], [-5.68, -1.09, 10.72], [-3.86, 4.37, 13.78], [-5.68, 3.32, 15.55], [-5.54, -0.98, 17.39], [-11.35, -2.19, 7.3], [-0.01, 6.54, 9.01], [-0.01, 2.18, 10.72], [-11.27, -2.16, 13.94], [-13.23, 3.28, 15.49], [-0.1, 2.2, 17.11], [-0.01, 4.36, 7.3], [-1.9, 3.26, 9.01], [-1.9, 5.46, 10.72], [-13.16, 1.1, 13.8], [-1.9, 3.28, 15.34], [-1.9, 5.39, 17.11], [-0.38, 1.05, 33.02], [-12.06, 2.45, 32.93], [-3.0, 1.04, 32.36], [-1.31, 5.46, 31.63], [-0.45, 1.08, 30.74], [-11.9, 2.15, 30.54], [-2.56, 0.41, 29.53], [-0.78, 4.75, 29.34], [-13.11, -2.92, 28.52], [-11.45, 1.57, 27.83], [-2.43, 0.21, 27.07], [-0.9, 4.92, 26.89], [-0.32, 0.89, 25.76], [-12.03, 2.32, 25.58], [-3.01, 0.96, 24.82], [-1.34, 5.43, 24.15], [-0.37, 1.07, 23.3], [-11.89, 2.14, 23.13], [-2.43, 0.38, 22.2], [-0.72, 4.73, 21.92], [-13.08, -2.88, 20.96], [-11.64, 1.43, 20.11], [-2.74, 0.15, 19.89], [-1.15, 4.98, 19.63], [-6.99, 2.68, 33.02], [-5.44, 0.81, 32.93], [-9.62, 2.68, 32.36], [-7.93, 0.54, 31.63], [-7.07, 2.71, 30.74], [-5.29, 0.51, 30.54], [-9.18, 2.05, 29.53], [-7.4, -0.16, 29.34], [-6.49, 1.99, 28.52], [-4.83, -0.07, 27.83], [-9.05, 1.85, 27.07], [-7.52, 0.0, 26.89], [-6.94, 2.53, 25.76], [-5.41, 0.68, 25.58], [-9.63, 2.6, 24.82], [-7.96, 0.52, 24.09], [-7.09, 2.66, 23.29], [-5.29, 0.45, 23.1], [-9.17, 2.05, 22.13], [-7.47, -0.25, 21.7], [-6.6, 1.88, 20.96], [-5.16, -0.33, 20.07], [-9.21, 1.9, 19.8], [-7.85, 0.14, 19.05], [-3.68, 5.14, 33.02], [-2.13, 3.27, 32.93], [-6.31, -1.42, 32.36], [-4.62, 3.0, 31.63], [-3.76, 5.17, 30.74], [-1.98, 2.97, 30.54], [-5.87, 4.51, 29.53], [-4.09, 2.3, 29.34], [-3.18, 4.45, 28.52], [-1.52, 2.39, 27.83], [-5.74, 4.31, 27.07], [-4.21, 2.46, 26.89], [-3.63, 4.98, 25.76], [-2.1, 3.14, 25.58], [-6.32, -1.5, 24.82], [-4.68, 3.0, 24.11], [-3.76, 5.14, 23.29], [-1.94, 2.96, 23.13], [-5.97, 4.46, 22.1], [-4.04, 2.2, 21.97], [-3.37, 4.44, 21.02], [-1.57, 2.38, 20.42], [-5.76, 3.92, 19.78], [-4.17, 2.18, 19.64], [-10.3, 0.23, 33.02], [-8.75, -1.64, 32.93], [-12.93, 0.22, 32.36], [-11.24, -1.91, 31.63], [-10.38, 0.26, 30.74], [-8.6, -1.94, 30.54], [-12.49, -0.4, 29.53], [-10.71, -2.62, 29.34], [-9.8, -0.47, 28.52], [-8.14, 4.03, 27.83], [-12.36, -0.61, 27.07], [-10.83, -2.46, 26.89], [-10.25, 0.07, 25.76], [-8.72, -1.78, 25.58], [-12.94, 0.14, 24.82], [-11.28, -1.9, 24.11], [-10.33, 0.25, 23.29], [-8.63, -1.96, 23.15], [-12.41, -0.39, 22.07], [-10.72, -2.63, 21.85], [-9.84, -0.43, 20.95], [-8.11, 4.06, 20.34], [-12.5, -0.79, 19.68], [-10.74, -2.57, 19.45]], "relaxed_positions_A": [[-9.46, 1.09, 7.3], [-11.36, -0.01, 9.01], [-11.35, 2.18, 10.72], [-9.42, 1.09, 14.02], [-11.34, 0.06, 15.62], [-11.51, 2.18, 17.48], [-5.68, 1.09, 7.3], [-7.58, -0.01, 9.01], [-7.57, 2.18, 10.72], [-5.77, 1.11, 13.94], [-7.52, -0.01, 15.72], [-7.54, 2.21, 17.35], [-7.57, 4.36, 7.3], [-9.47, 3.26, 9.01], [-9.46, -1.09, 10.72], [-7.65, 4.4, 14.01], [-9.49, 3.25, 15.71], [-9.57, -1.11, 17.52], [-1.9, 1.09, 7.3], [-3.79, -0.01, 9.01], [-3.79, 2.18, 10.72], [-1.88, 1.03, 13.79], [-3.79, -0.01, 15.47], [-3.75, 2.22, 17.09], [-3.79, 4.36, 7.3], [-5.68, 3.26, 9.01], [-5.68, -1.09, 10.72], [-3.87, 4.36, 13.82], [-5.72, 3.33, 15.57], [-5.54, -0.98, 17.39], [-11.35, -2.19, 7.3], [-0.01, 6.54, 9.01], [-0.01, 2.18, 10.72], [-11.29, -2.16, 13.99], [-13.23, 3.23, 15.51], [-0.11, 2.17, 17.11], [-0.01, 4.36, 7.3], [-1.9, 3.26, 9.01], [-1.9, 5.46, 10.72], [-13.16, 1.09, 13.83], [-1.89, 3.25, 15.35], [-1.92, 5.35, 17.1], [-0.4, 1.06, 33.06], [-12.08, 2.46, 32.97], [-3.02, 1.05, 32.39], [-1.33, 5.47, 31.67], [-0.47, 1.09, 30.77], [-11.93, 2.16, 30.58], [-2.58, 0.42, 29.56], [-0.8, 4.76, 29.38], [-13.13, -2.91, 28.56], [-11.47, 1.58, 27.87], [-2.45, 0.22, 27.11], [-0.92, 4.92, 26.93], [-0.34, 0.9, 25.8], [-12.05, 2.33, 25.62], [-3.03, 0.97, 24.86], [-1.35, 5.46, 24.15], [-0.4, 1.09, 23.34], [-11.9, 2.14, 23.16], [-2.45, 0.43, 22.21], [-0.75, 4.73, 21.91], [-13.08, -2.89, 21.03], [-11.63, 1.42, 20.13], [-2.75, 0.11, 19.91], [-1.13, 5.02, 19.6], [-7.01, 2.69, 33.06], [-5.46, 0.82, 32.97], [-9.64, 2.69, 32.39], [-7.95, 0.55, 31.67], [-7.09, 2.72, 30.77], [-5.31, 0.52, 30.58], [-9.2, 2.06, 29.56], [-7.42, -0.15, 29.38], [-6.51, 2.0, 28.56], [-4.85, -0.06, 27.87], [-9.07, 1.86, 27.11], [-7.54, 0.01, 26.93], [-6.96, 2.53, 25.8], [-5.43, 0.69, 25.62], [-9.65, 2.61, 24.86], [-7.96, 0.54, 24.1], [-7.1, 2.7, 23.34], [-5.28, 0.45, 23.16], [-9.19, 2.06, 22.14], [-7.47, -0.23, 21.7], [-6.56, 1.9, 21.04], [-5.18, -0.34, 20.04], [-9.2, 1.9, 19.82], [-7.85, 0.11, 19.13], [-3.71, 5.15, 33.06], [-2.15, 3.28, 32.97], [-6.33, -1.41, 32.39], [-4.64, 3.01, 31.67], [-3.78, 5.18, 30.77], [-2.0, 2.98, 30.58], [-5.89, 4.52, 29.56], [-4.11, 2.31, 29.38], [-3.2, 4.46, 28.56], [-1.54, 2.4, 27.87], [-5.76, 4.32, 27.11], [-4.23, 2.47, 26.93], [-3.65, 4.99, 25.8], [-2.12, 3.14, 25.62], [-6.34, -1.49, 24.86], [-4.69, 3.02, 24.14], [-3.75, 5.16, 23.34], [-1.97, 2.98, 23.14], [-5.97, 4.5, 22.11], [-4.1, 2.22, 21.99], [-3.33, 4.46, 21.07], [-1.55, 2.36, 20.39], [-5.72, 3.91, 19.82], [-4.14, 2.18, 19.66], [-10.32, 0.24, 33.06], [-8.77, -1.63, 32.97], [-12.95, 0.23, 32.39], [-11.26, -1.9, 31.67], [-10.4, 0.27, 30.77], [-8.62, -1.93, 30.58], [-12.51, -0.4, 29.56], [-10.73, -2.61, 29.38], [-9.82, -0.46, 28.56], [-8.16, 4.04, 27.87], [-12.38, -0.6, 27.11], [-10.85, -2.45, 26.93], [-10.27, 0.08, 25.8], [-8.74, -1.77, 25.62], [-12.96, 0.15, 24.86], [-11.29, -1.9, 24.13], [-10.35, 0.26, 23.33], [-8.63, -1.94, 23.17], [-12.43, -0.37, 22.09], [-10.72, -2.62, 21.89], [-9.84, -0.45, 21.0], [-8.09, 4.03, 20.33], [-12.45, -0.82, 19.71], [-10.74, -2.56, 19.49]], "largest_force_eV_per_A": 0.039}, "run_times": ["structure search with the learned potential PET-MAD and D3 (138 atoms): 174 s on 16 vCPUs (AMD EPYC).", "r²SCAN+rVV10 relaxation of a slab in our DFT code, 3 runs (42 to 138 atoms): 94 to 925 s each on 16 vCPUs (Intel Xeon).", "r²SCAN+rVV10 single point of a slab in our DFT code (138 atoms): 213 s on 60 vCPUs (AMD EPYC).", "r²SCAN+rVV10 single point of a slab in our DFT code, 2 runs (42 to 96 atoms): 109 to 367 s each on 16 vCPUs (Intel Xeon)."]}